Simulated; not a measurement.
{"formula": "AuIrF6", "space_group": "P-1", "property": "band gap and magnetic moments under pressure", "method": {"name": "r²SCAN, from cells of slightly less and more volume with the shape and atoms relaxed, at 0 K", "program": "The DFT code (and the DFT code for the ground state's spin–orbit coupling)", "known_error": "In our tests of r²SCAN on nine mostly stiff crystals without moments, the gap's dE/d ln V was on average 1.0 eV from the measured one and its dE/dP 7 meV per GPa, though a soft crystal's error per GPa can be many times that, and those tests say nothing of a magnet's slopes."}, "notes": ["The slopes leave out spin–orbit coupling, which can change them.", "The remaining notes are on the crystal's structure and ground state.", "The magnetic orders were compared without spin–orbit coupling, which is strong on Ir, and can change which is lowest.", "r²SCAN can choose the wrong magnetic order, or give one to a crystal that really has none."], "caution": "Some of these results are doubtful; see the notes after them.", "structure": {"cell": {"a": 5.052, "b": 4.972, "c": 5.492, "alpha": 106.83, "beta": 93.1, "gamma": 117.76}, "sites": [["Au", "1a", 0, 0, 0], ["Ir", "1f", 0.5, 0, 0.5], ["F", "2i", 0.14, 0.6125, 0.2839], ["F", "2i", 0.256, 0.1356, 0.7032], ["F", "2i", 0.4382, 0.1946, 0.2529]], "relaxed_in": "r²SCAN", "starting_structure": "a calculated one from the Alexandria database"}, "values": {"gap_slope_with_pressure_meV_per_GPa": null, "gap_slope_with_log_volume_eV": -1.15, "least_direct_gap_slope_with_log_volume_eV": -1.06, "log_moment_slope_with_log_volume": 0.02, "hydrostatic_bulk_modulus_GPa": null}, "ground_state": {"method": "r²SCAN", "program": "The DFT code, and the DFT code for spin–orbit coupling, in r²SCAN's locally collinear form", "energy_above_hull_meV_per_atom": 31, "band_gap_eV": 0.4, "band_gap_with_spin_orbit_eV": 0.5, "magnetic_order": "ferromagnetic"}, "notes_on_the_results": {"notes": ["With 2% less and more volume (steps of 0.02 in ln V), and the shape and atoms relaxed, in the same magnetic order, the pressure changes by +0.59 and −0.47 GPa, which is a bulk modulus of 26.5 GPa. Each 1% of volume changes a by 0.17%, b by 0.43% and c by 0.16%, and the angles too. Since layers, chains and molecules are too easily squeezed without dispersion forces, that modulus can't be trusted, and nor can a slope per GPa, so neither counts as a result.", "The r²SCAN gap changes by +24 meV when squeezed and by −22 meV when stretched, so dE/d ln V is −1.15 eV and dE/dP is 43.6 meV per GPa.", "The least direct gap changes by +22 meV when squeezed and by −21 meV when stretched, so its dE/d ln V is −1.06 eV and its dE/dP is 40.2 meV per GPa.", "The integral of the spin density's size, which is 0.27 μB per atom, changes by −0.04% when squeezed and by +0.03% when stretched, so d ln m/d ln V is 0.02. The net moment doesn't change.", "The remaining notes are on the crystal's structure and ground state.", "Without a U, the gap in r²SCAN of a compound with moments on an open d shell can be several times too narrow.", "The two runs' gaps are 0.50 eV with the coupling and 0.42 eV without it. The gap with the coupling is given as it stands, so its difference from the ground state's own gap includes the change of PAW data. The spins' common axis was held where it started, and another may be lower in energy.", "With spin–orbit coupling, Ir's spin density can point many ways within each atom, and r²SCAN has no unique form for that. The run with it takes the locally collinear form, which follows the spin's direction at each point. The gap and Ir's spin can depend strongly on that choice, and on the code. The projected form, which is the DFT code's default and takes only the spin along one axis, tends to give narrower gaps, and the multicollinear form wider ones. None is known to be the most accurate."]}, "run_times": {"this_property": ["r²SCAN relaxation in a fixed cell, 11 runs (8 atoms, 336 k-points, spin-polarised): from 27 s (2 steps) to 66 s (5 steps) on 16 vCPUs (Intel Xeon), summing to 7.9 min.", "r²SCAN single point with band energies, 3 runs (8 atoms, 336 k-points, spin-polarised): from 18 s (bands at 144 k-points) to 24 s (bands at 129 k-points) on 16 vCPUs (Intel Xeon), summing to 65 s.", "Together these used 2.4 vCPU-hours."]}}